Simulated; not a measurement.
{"formula": "RhPtAl", "space_group": "I4mm", "property": "Bader charges", "method": {"name": "r²SCAN, with Bader's analysis of the density", "program": "our DFT code", "known_error": "In our tests on over 100 crystals, our DFT code's and VASP's mean charges of an element differed by 0.01 e in the median, and by about 0.3 e at most, in perchlorates, where our DFT code's match a calculation with all the electrons."}, "notes": ["A Bader charge is not an oxidation state: in a salt it's usually smaller, and in an alloy it also counts how the atoms share the space.", "Our own script averages the atoms' charges, and gives any maximum of the density on a bond between two like atoms of a non-metal or metalloid to those atoms.", "Electrons between the atoms, as in an electride, count as an atom's unless the density has a maximum there.", "The values leave out spin–orbit coupling."], "caution": "The crystal's structure or ground state is in some doubt; see the notes after the results.", "values": {"mean_charges_e": {"Rh": -1.07, "Pt": -1.14, "Al": 2.21}, "mean_basin_volumes_Å3": {"Rh": 18.0, "Pt": 19.6, "Al": 4.4}}, "structure": {"cell": {"a": 2.856, "c": 10.314}, "sites": [["Rh", "2a", 0, 0, 0], ["Pt", "2a", 0, 0, 0.3032], ["Al", "2a", 0, 0, 0.6455]], "relaxed_in": "r²SCAN", "starting_structure": "a calculated one from the Alexandria database"}, "ground_state": {"method": "r²SCAN", "program": "our DFT code", "energy_above_hull_meV_per_atom": 64, "magnetic_order": "none"}, "notes_on_the_results": {"notes": ["The remaining notes are on the crystal's structure and ground state.", "Another structure of this formula, one built by analogy with a form of LaPtAl, in space group Pnma, lies 55 meV per atom below the crystal."]}, "run_times": {"this_property": ["Our DFT code, r²SCAN single point with Bader charges (3 atoms, 6,561 k-points): 29 s on 4 vCPUs (Intel Xeon)."]}}